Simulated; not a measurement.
{"formula": "Sc3CuAg2", "space_group": "P4/mmm", "property": "relaxed structure and formation energy", "method": {"name": "r²SCAN", "program": "dft", "known_error": "On alloys and other crystals with few anions or none in our tests, it missed measured formation enthalpies by 0.05 eV per atom and volumes by 1.5% on average. Its competing phases and elements may have used one too. Put on one zero, their energies agreed within 0.13 meV per atom in nine of ten, but about one magnetic run in fifty ended in another state."}, "notes": ["A learned potential took the relaxation's first steps, and DFT finished it. No distortion of lower symmetry was looked for, except any that an order of spins or orbitals brings, so the crystal may be unstable against one.", "The hull is built from a list of measured and predicted phases of these elements, in the same method. Most of those were relaxed by a learned potential and then loosely by DFT, which in a few left the potential's cell as it was.", "In our tests the cohesive energies of 22 transition metals missed by 0.4 eV per atom on average, and a compound carries its elements' errors in proportion.", "The states at the Fermi level are averaged over about 0.1 eV.", "A label such as Sc1 counts that element's sites, in the structure's order.", "The formation energy is relative to hcp Sc (ferromagnetic in r²SCAN, unlike the real metal; the moments lower that metal by about 40 meV per Sc atom), fcc Cu and fcc Ag.", "Our list of phases has no other structure of this formula, so none was compared."], "structure": {"cell": {"a": 3.328, "c": 10.247}, "sites": [["Sc", "1a", 0, 0, 0], ["Sc", "2g", 0, 0, 0.3471], ["Cu", "1d", 0.5, 0.5, 0.5], ["Ag", "2h", 0.5, 0.5, 0.1729]], "relaxed_in": "r²SCAN", "before_relaxation": {"source": "a calculated one from the Alexandria database", "space_group": "P4/mmm", "cell": {"a": 3.356, "c": 10.295}, "sites": [["Sc", "1a", 0, 0, 0], ["Sc", "2g", 0, 0, 0.3459], ["Cu", "1d", 0.5, 0.5, 0.5], ["Ag", "2h", 0.5, 0.5, 0.1723]]}}, "values": {"formation_energy_eV_per_atom": -0.263, "energy_above_hull_meV_per_atom": 4, "cohesive_energy_eV_per_atom": 3.88, "band_gap_eV": 0.0, "states_at_fermi_level_per_eV_per_atom": 0.67, "unenhanced_sommerfeld_coefficient_mJ_per_K2_per_mol_of_atoms": 1.57, "density_g_per_cm3": 6.06, "volume_Å3_per_atom": 18.91, "magnetic_order": "none", "dimensions_of_bonding": 3, "is_polar": false, "nearest_neighbours_Å": {"Sc–Cu": 2.83, "Sc–Ag": 2.95}, "neighbours": {"Sc1": "8 Ag at 2.95 Å and 6 Sc (4 at 3.33 and 2 at 3.56 Å)", "Sc2": "4 Cu at 2.83 Å, 4 Ag at 2.95 Å and 6 Sc (1 at 3.13, 4 at 3.33 and 1 at 3.56 Å)", "Cu": "8 Sc at 2.83 Å, 4 Cu at 3.33 Å and 2 Ag at 3.35 Å", "Ag": "8 Sc at 2.95 Å, 4 Ag at 3.33 Å and 1 Cu at 3.35 Å"}, "lowest_mixture_of_other_formulas": [{"formula": "ScAg", "space_group": "Pm-3m", "share_of_atoms": 0.667, "formation_energy_eV_per_atom": -0.266, "structure_is_from": "the Materials Project"}, {"formula": "ScCu", "space_group": "Pm-3m", "share_of_atoms": 0.333, "formation_energy_eV_per_atom": -0.27, "structure_is_from": "the Materials Project"}], "energy_above_that_mixture_meV_per_atom": 4}, "notes_on_the_results": {"notes": ["The relaxed crystal is itself among the listed phases, one from Alexandria.", "No lower state came from starting with parallel or opposed spins."]}, "run_times": {"relaxation_and_ground_state": ["The learned potential PET-MAD, first guess at the structure, which DFT may not use (6 atoms): 10 s on 4 vCPUs (Intel Xeon).", "r²SCAN single point, 11 runs: from 9 s (6 atoms, 100 k-points, spin-polarised) to 25 s (12 atoms, 144 k-points, spin-polarised, light settings) on 4 vCPUs (AMD EPYC), summing to 2.7 min.", "r²SCAN relaxation (6 atoms, 324 k-points, 4 steps): 16 s on 4 vCPUs (AMD EPYC).", "r²SCAN relaxation (6 atoms, 768 k-points, 4 steps): 12 s on 16 vCPUs (AMD EPYC).", "r²SCAN single point with band energies (6 atoms, 392 k-points, bands at 196 k-points): 21 s on 4 vCPUs (AMD EPYC).", "Together these used 17 vCPU-minutes."]}}